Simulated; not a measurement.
{"formula": "ScRhCu4", "space_group": "F-43m", "property": "relaxed structure and formation energy", "method": {"name": "r²SCAN", "program": "dft", "known_error": "On alloys and other crystals with few anions or none in our tests, it missed measured formation enthalpies by 0.05 eV per atom and volumes by 1.5% on average. Its competing phases and elements may have used any of our builds. Put on one zero, their energies agreed within 0.13 meV per atom in nine of ten, but about one magnetic run in fifty ended in another state."}, "notes": ["A learned potential took the relaxation's first steps, and DFT finished it. No distortion of lower symmetry was looked for, except any that an order of spins or orbitals brings, so the crystal may be unstable against one.", "The hull is built from a list of measured and predicted phases of these elements, in the same method. Most of those were relaxed by a learned potential and then loosely by DFT, which in a few left the potential's cell as it was.", "In our tests the cohesive energies of 22 transition metals missed by 0.4 eV per atom on average, and a compound carries its elements' errors in proportion.", "The states at the Fermi level are averaged over about 0.1 eV.", "The formation energy is relative to hcp Sc (ferromagnetic in r²SCAN, unlike the real metal; the moments lower that metal by about 40 meV per Sc atom), fcc Rh and fcc Cu.", "Our list of phases has no other structure of this formula, so none was compared."], "values": {"formation_energy_eV_per_atom": -0.284, "energy_above_hull_meV_per_atom": 74, "cohesive_energy_eV_per_atom": 4.46, "band_gap_eV": 0.0, "states_at_fermi_level_per_eV_per_atom": 0.61, "unenhanced_sommerfeld_coefficient_mJ_per_K2_per_mol_of_atoms": 1.44, "density_g_per_cm3": 8.43, "volume_Å3_per_atom": 13.19, "magnetic_order": "none", "dimensions_of_bonding": 3, "is_polar": false, "nearest_neighbours_Å": {"Cu–Cu": 2.4, "Rh–Cu": 2.82, "Sc–Cu": 2.83}, "neighbours": {"Sc": "12 Cu at 2.83 Å and 4 Rh at 2.95 Å", "Rh": "12 Cu at 2.82 Å and 4 Sc at 2.95 Å", "Cu": "6 Cu (3 at 2.40 and 3 at 2.42 Å), 3 Rh at 2.82 Å and 3 Sc at 2.83 Å [icosahedron]"}, "lowest_mixture_of_other_formulas": [{"formula": "Cu", "share_of_atoms": 0.667}, {"formula": "ScRh", "space_group": "Pm-3m", "share_of_atoms": 0.333, "formation_energy_eV_per_atom": -1.075, "structure_is_from": "the Materials Project"}], "energy_above_that_mixture_meV_per_atom": 74}, "structure": {"cell": {"a": 6.816}, "sites": [["Sc", "4a", 0, 0, 0], ["Rh", "4c", 0.25, 0.25, 0.25], ["Cu", "16e", 0.6245, 0.6245, 0.6245]], "relaxed_in": "r²SCAN", "before_relaxation": {"source": "a calculated one from the Alexandria database", "space_group": "F-43m", "cell": {"a": 6.892}, "sites": [["Sc", "4a", 0, 0, 0], ["Rh", "4c", 0.25, 0.25, 0.25], ["Cu", "16e", 0.6245, 0.6245, 0.6245]]}}, "notes_on_the_results": {"notes": ["No lower state came from starting with parallel or opposed spins."]}, "run_times": {"relaxation_and_ground_state": ["The learned potential PET-MAD, first guess at the structure, which DFT may not use (6 atoms): 12 s on 4 vCPUs (AMD EPYC).", "r²SCAN single point, 9 runs: from 4 s (6 atoms, 432 k-points, light settings) to 49 s (12 atoms, 256 k-points, spin-polarised, light settings) on 4 vCPUs (AMD EPYC), summing to 2.4 min.", "r²SCAN relaxation (6 atoms, 8×8×8 k-mesh, 5 steps): 20 s on 4 vCPUs (AMD EPYC).", "r²SCAN single point with band energies (6 atoms, 8×8×8 k-mesh, bands at 108 k-points): 12 s on 4 vCPUs (AMD EPYC).", "Together these used 13 vCPU-minutes."]}}